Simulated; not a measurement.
{"formula": "K3Cu3Th2S7", "space_group": "Cmcm", "property": "each d shell's own U and V, and the gap and moments with them", "method": {"name": "linear response for U and V, starting from the crystal as relaxed in r²SCAN", "program": "dft", "settings": {"element": "Cu"}, "run_in": "PBEsol+U+V", "as_run": ["Linear response in the DFT code, in PBEsol, gives this crystal no U. Cu has a full d shell, with every orbital at least 96% filled, and a full shell barely responds to a shift of its levels, so that a U from it would mean nothing."], "in_general": "U, the repulsion within a d shell, and V, that with the ligands' p shells, come from their occupations' response to shifted levels, self-consistently in PBEsol, on the ground state's structure and magnetic order. A U belongs to its functional and orbitals, here the 2+ ions'. Gaps missed measured ones by 0.7 eV on average. A 3d oxide's valence top can be falsely O p, as in LiCoO₂. The DFT code calculates the states, their responses and each U and V. Our own scripts take means, gaps and orbitals' shares from its outputs, and the middle of any V that it gives only as a range.", "caveats": ["Its structure was published in Pbcn, which lies within 0.1 Å of Cmcm, the group used here."]}, "values": {"mean_U_by_linear_response_in_eV": null, "mean_V_to_the_ligands_by_linear_response_in_eV": null, "band_gap_by_PBEsol+U+V_in_eV": null, "largest_moment_of_an_atom_by_PBEsol+U+V_in_μB": null, "d_share_of_the_valence-band_top_by_PBEsol+U+V_in_%": null}, "structure": {"cell": {"a": 4.057, "b": 14.172, "c": 24.698}, "sites": [["K", "4c", 0, 0.0693, 0.25], ["K", "8f", 0, 0.454, 0.5618], ["Cu", "4c", 0, 0.3417, 0.25], ["Cu", "8f", 0, 0.2627, 0.0372], ["Th", "8f", 0, 0.1904, 0.6418], ["S", "4c", 0, 0.7496, 0.25], ["S", "8f", 0, 0.1427, 0.532], ["S", "8f", 0, 0.1819, 0.1196], ["S", "8f", 0, 0.4346, 0.1728]], "relaxed_in": "r²SCAN", "starting_structure": "a calculated one from the Materials Project"}, "notes_on_the_results": {"notes": ["Linear response in the DFT code, in PBEsol, gives this crystal no U. Cu has a full d shell, with every orbital at least 96% filled, and a full shell barely responds to a shift of its levels, so that a U from it would mean nothing."]}, "run_times": {"this_calculation": ["PBEsol+U+V ground state (30 atoms, 5 k-points): 6 s on 32 vCPUs (Intel Xeon)."]}}